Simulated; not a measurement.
{"material": "amorphous SiO₂/largely crystalline HfO₂ with an oxide layer of 50% Be and 50% Ho, at 10.9×10¹⁴ cations/cm²", "family": "thinner and thicker dipole layers between amorphous silica and largely crystalline hafnia", "design": {"dopant": "Ho", "codopant": "Be", "share": 50, "cations": 12}, "added_cations_1e14_per_cm2": {"Be": 5.44, "Ho": 5.44}, "method": "Learned potentials made this structure. NEP89 quenched the two films, and PET-MAD relaxed them, and then, with every mass set to 25 u, melted the middle of the stack at 5000 K, held it at 3200 K for 4.5 ps, cooled it to 1400 K in 9 ps and then to 100 K, and relaxed it. r²SCAN in our DFT code at 500 eV (PAW, Γ point, dipole correction) then relaxed it for up to 12 steps, towards 0.12 eV/Å. Atoms tagged 0 stayed where the potentials put them, and those tagged 2 moved as one body. The undoped stacks' and crystalline oxides' values were calculated beforehand in our DFT code, with the same PAW files. A threshold shift is the vacuum step of a blank, which is the same stack with a layer of HfO₂, less this stack's. The learned potential is poor for open 4f shells, so it melted Y in place of Ho, and only the DFT relaxation tells the two apart. There Ho is trivalent, with its 4f electrons held in the core, so their levels are left out of the gap. The blank's layer has as many cations as this one. What HSE06 adds to the blank is taken from a blank with eight. No cell was tested for whether bonds still join the silica to the hafnia.", "check_against_measurements": "At this dose the method failed its check. With La, Al and Y, mean shifts from the blank were 0.37 V off, where predicting no shift gives 0.29, though the three came out in the measured order. From the stack with no layer, which wasn't the check's zero, they were 0.20 V off. The measured values were interpolated or scaled from other doses, and the other elements and quantities are unchecked at this one. No measured shift was compared for Be. No measured shift was compared for Ho.", "limits": "There is no silicon channel, gate metal or fixed charge, and the layer was put at the interface by hand. The potentials have no explicit long-range electrostatics. PET-MAD's energies favour large dipoles more than r²SCAN's do, so it probably exaggerates differences between layers. The slab's free faces can set its gap. The melt's height is fixed by an assumed volume for each oxide, which the added thickness mostly repeats.", "note": "This is one small glass. Its step scatters from glass to glass by 0.6 to 1.2 V, depending on the layer, so only the mean of many is a prediction. A state's shares are as our DFT code divides it among the atoms, and another division would give other shares.", "caution": "Some of these results are doubtful; see the notes after them.", "zero_of_the_shifts": "The blank only adds HfO₂ to HfO₂, which should shift nothing, yet its vacuum step lies 0.41 ± 0.05 V from that of the stack with no layer, for an unknown cause. So the zero of these shifts is unsure by about that much, and those from the blank were mostly more negative than the measured ones. This layer's mean shift is negative from the blank and positive from the stack with no layer, so the calculation doesn't show which way it moves a threshold.", "threshold_shift_of_all_cells_V": {"mean": -0.375, "standard_error": 0.075, "cells": 128, "mean_from_the_stack_with_no_layer": 0.035}, "r2SCAN": {"vacuum_step_hafnia_less_silica_eV": -0.47, "slab_gap_eV": 4.124, "highest_filled_state_shares": {"O": 0.96, "Si": 0.0, "Hf": 0.04, "Be": 0.0, "Ho": 0.0}, "lowest_empty_state_shares": {"O": 0.45, "Si": 0.01, "Hf": 0.52, "Be": 0.01, "Ho": 0.01}, "threshold_shift_V": -0.587, "largest_force_left_eV_per_angstrom": 0.058, "dopants": {"Be": {"effective_coordination_number": 3.29, "oxygen_bond_angstrom": 1.58, "share_of_its_oxygens_on_Si": 0.56, "share_of_its_oxygens_on_Hf": 0.31}, "Ho": {"effective_coordination_number": 5.06, "oxygen_bond_angstrom": 2.248, "share_of_its_oxygens_on_Si": 0.57, "share_of_its_oxygens_on_Hf": 0.39}}, "Si_O_Si_bridges": 39, "oxygens_on_one_Si": 18, "O_O_bonds": 0}, "structure_from_the_learned_potentials": {"cell_angstrom": [10.5, 10.5, 29.0], "elements": "O Si O O Si O O O Si O O O Si Si O O Si O O Si Si Si O O O O O O O Si Si O O Si O Si Si O Si O O O O O O O Si O O Si O Si O Si O Si O O O Si O O O Si O O Si Si O O O O O O Hf O O Hf O Hf O Hf O O Hf O O O O O O Hf O O Hf Hf O O Hf O Hf O O O O O O Hf Hf Hf O Hf O Hf Hf O Hf O O O O Hf O O O Hf Hf O O Hf O O O Hf O O Hf O O O Hf O O O Be O O O Ho Ho O O Be Be O Ho Be O Ho O O Ho O O Be Be O Ho O O O", "tags": "111010011110011110000000011011011100110100001000111110100110100100001011222122221211212122112121111122112111112221121122112212211222121112221221111111111111111111111111111", "positions_angstrom": [[8.732, 6.801, 15.576], [9.484, 9.274, 12.05], [5.969, 6.153, 8.966], [5.727, 4.44, 7.207], [5.892, 7.735, 11.046], [9.86, 3.636, 5.808], [4.069, 10.345, 7.546], [7.352, 7.868, 10.304], [1.272, 0.55, 13.27], [6.83, 3.799, 9.516], [8.211, 9.324, 12.983], [3.89, 1.062, 5.204], [5.192, 7.603, 5.992], [6.234, 1.46, 15.109], [0.933, 4.559, 9.728], [3.181, 5.854, 9.186], [1.528, 5.961, 9.159], [2.062, 2.992, 5.556], [9.553, 6.292, 5.966], [6.739, 4.906, 8.365], [4.602, 10.347, 6.001], [10.162, 10.208, 6.434], [0.714, 2.523, 7.744], [4.682, 3.587, 5.12], [3.867, 2.398, 7.462], [7.361, 2.049, 11.261], [2.516, 0.612, 12.207], [0.279, 1.008, 5.636], [8.686, 1.971, 8.96], [8.413, 8.6, 9.302], [3.622, 2.554, 5.843], [1.044, 7.132, 10.154], [4.719, 1.94, 11.894], [9.342, 7.381, 16.965], [6.201, 0.14, 6.169], [4.479, 6.776, 8.835], [1.278, 7.322, 11.759], [0.473, 1.936, 10.209], [4.22, 1.172, 8.488], [3.258, 1.207, 9.774], [7.399, 4.626, 5.232], [4.439, 8.884, 5.294], [8.222, 4.952, 7.679], [5.248, 6.187, 5.197], [5.832, 1.424, 9.009], [1.017, 6.368, 7.673], [5.783, 4.693, 5.615], [9.318, 7.638, 8.301], [1.37, 5.862, 12.477], [0.829, 3.414, 10.88], [5.739, 8.828, 12.258], [3.287, 1.77, 11.312], [1.744, 9.866, 14.249], [8.778, 4.847, 6.132], [5.679, 6.261, 11.727], [7.301, 9.563, 6.671], [8.658, 9.953, 5.892], [2.381, 3.174, 11.424], [10.406, 7.978, 12.383], [10.303, 7.266, 7.057], [3.65, 4.041, 14.19], [10.142, 0.188, 7.988], [4.367, 7.405, 7.362], [7.183, 2.207, 9.642], [7.586, 9.566, 8.274], [0.325, 8.695, 6.403], [10.347, 1.604, 8.755], [0.586, 2.57, 6.128], [10.336, 0.161, 12.504], [6.732, 8.081, 6.269], [9.311, 9.41, 10.423], [4.661, 7.934, 9.977], [8.819, 9.408, 21.866], [5.32, 6.685, 22.065], [1.821, 8.159, 23.451], [7.646, 3.924, 17.566], [3.562, 1.763, 23.875], [0.066, 0.322, 22.345], [5.313, 4.155, 21.868], [0.067, 5.571, 22.352], [2.625, 1.362, 16.797], [5.322, 8.158, 23.456], [3.697, 5.413, 20.239], [4.967, 0.051, 17.877], [7.068, 0.321, 22.352], [1.682, 9.98, 18.626], [7.066, 1.76, 23.88], [6.743, 8.101, 19.747], [0.07, 9.454, 23.818], [1.818, 6.684, 22.063], [10.372, 8.116, 20.072], [8.845, 4.723, 19.31], [1.816, 1.435, 22.059], [7.442, 1.25, 16.187], [8.814, 2.907, 23.456], [1.781, 8.388, 19.862], [4.029, 8.129, 19.71], [9.109, 3.261, 14.802], [8.871, 2.496, 16.614], [5.587, 6.254, 17.746], [1.814, 2.906, 23.452], [7.073, 9.454, 23.828], [5.862, 5.344, 15.28], [2.029, 2.437, 19.502], [3.569, 7.015, 23.875], [9.502, 6.044, 17.932], [7.158, 0.095, 20.181], [5.376, 6.555, 19.696], [0.452, 1.372, 18.83], [4.789, 7.077, 15.748], [0.066, 1.76, 23.876], [3.568, 5.571, 22.35], [8.819, 6.685, 22.064], [3.644, 1.57, 18.509], [1.949, 4.572, 19.662], [8.817, 1.438, 22.063], [1.493, 6.036, 16.918], [0.424, 7.828, 16.579], [3.572, 9.457, 23.826], [0.071, 7.012, 23.879], [1.597, 4.188, 17.703], [8.666, 9.129, 19.765], [5.325, 9.405, 21.87], [5.318, 1.434, 22.066], [7.108, 5.422, 20.116], [8.821, 8.158, 23.453], [7.067, 5.57, 22.353], [0.092, 5.106, 20.241], [0.854, 5.001, 15.294], [3.567, 0.321, 22.349], [7.057, 4.203, 23.83], [1.824, 9.406, 21.865], [3.83, 0.431, 20.22], [5.314, 2.909, 23.454], [10.342, 1.052, 16.914], [10.064, 0.27, 20.124], [5.392, 9.706, 19.724], [8.808, 4.157, 21.872], [7.071, 7.011, 23.88], [1.814, 4.156, 21.869], [5.797, 4.329, 17.076], [0.059, 4.203, 23.826], [3.563, 4.206, 23.826], [9.597, 2.888, 18.673], [4.637, 10.11, 16.419], [4.591, 3.252, 18.225], [2.613, 8.137, 11.99], [5.543, 2.89, 15.534], [9.92, 5.296, 13.742], [3.611, 5.43, 12.601], [3.731, 8.889, 16.084], [6.845, 1.632, 13.628], [7.483, 6.721, 14.655], [5.263, 4.033, 14.368], [6.463, 7.955, 14.7], [8.922, 2.008, 12.934], [6.1, 2.459, 12.352], [0.98, 1.92, 14.028], [1.515, 9.869, 16.427], [8.717, 8.624, 17.782], [3.923, 7.058, 13.994], [3.794, 9.173, 13.438], [5.145, 0.259, 15.112], [10.192, 3.663, 12.017], [6.635, 5.362, 12.601], [6.86, 8.742, 13.401], [1.842, 6.627, 18.856], [2.163, 3.221, 15.476], [3.341, 5.875, 16.423], [7.852, 5.948, 13.325], [5.949, 4.015, 12.914]]}, "structure_after_r2SCAN": {"cell_angstrom": [10.5, 10.5, 29.0], "elements": "O Si O O Si O O O Si O O O Si Si O O Si O O Si Si Si O O O O O O O Si Si O O Si O Si Si O Si O O O O O O O Si O O Si O Si O Si O Si O O O Si O O O Si O O Si Si O O O O O O Hf O O Hf O Hf O Hf O O Hf O O O O O O Hf O O Hf Hf O O Hf O Hf O O O O O O Hf Hf Hf O Hf O Hf Hf O Hf O O O O Hf O O O Hf Hf O O Hf O O O Hf O O Hf O O O Hf O O O Be O O O Ho Ho O O Be Be O Ho Be O Ho O O Ho O O Be Be O Ho O O O", "tags": "111010011110011110000000011011011100110100001000111110100110100100001011222122221211212122112121111122112111112221121122112212211222121112221221111111111111111111111111111", "positions_angstrom": [[8.992, 6.593, 15.358], [9.546, 9.149, 12.033], [5.976, 6.161, 8.937], [5.727, 4.44, 7.207], [5.931, 7.636, 11.032], [9.86, 3.636, 5.808], [4.069, 10.345, 7.546], [7.373, 7.813, 10.274], [1.358, 0.416, 13.207], [6.821, 3.788, 9.502], [8.278, 9.209, 12.967], [3.89, 1.062, 5.204], [5.192, 7.603, 5.992], [6.439, 1.211, 14.931], [0.992, 4.497, 9.676], [3.203, 5.82, 9.154], [1.553, 5.924, 9.136], [2.062, 2.992, 5.556], [9.553, 6.292, 5.966], [6.739, 4.906, 8.365], [4.602, 10.347, 6.001], [10.162, 10.208, 6.434], [0.714, 2.523, 7.744], [4.682, 3.587, 5.12], [3.867, 2.398, 7.462], [7.454, 1.977, 11.15], [2.583, 0.528, 12.145], [0.279, 1.008, 5.636], [8.698, 2.004, 8.865], [8.414, 8.585, 9.295], [3.622, 2.554, 5.843], [1.07, 7.067, 10.148], [4.811, 1.818, 11.798], [9.606, 7.138, 16.759], [6.201, 0.14, 6.169], [4.479, 6.776, 8.835], [1.348, 7.231, 11.747], [0.476, 1.888, 10.211], [4.22, 1.172, 8.488], [3.244, 1.17, 9.743], [7.399, 4.626, 5.232], [4.439, 8.884, 5.294], [8.222, 4.952, 7.679], [5.248, 6.187, 5.197], [5.836, 1.426, 8.962], [1.017, 6.368, 7.673], [5.783, 4.693, 5.615], [9.318, 7.638, 8.301], [1.511, 5.757, 12.425], [0.912, 3.368, 10.837], [5.799, 8.71, 12.254], [3.351, 1.686, 11.287], [1.846, 9.726, 14.157], [8.778, 4.847, 6.132], [5.752, 6.136, 11.658], [7.301, 9.563, 6.671], [8.658, 9.953, 5.892], [2.462, 3.113, 11.376], [10.448, 7.84, 12.362], [10.303, 7.266, 7.057], [3.767, 3.783, 14.048], [10.142, 0.188, 7.988], [4.367, 7.405, 7.362], [7.2, 2.197, 9.566], [7.586, 9.566, 8.274], [0.325, 8.695, 6.403], [10.347, 1.604, 8.755], [0.586, 2.57, 6.128], [10.411, 0.031, 12.465], [6.732, 8.081, 6.269], [9.338, 9.352, 10.417], [4.675, 7.896, 10.0], [9.173, 9.078, 21.644], [5.674, 6.356, 21.843], [2.174, 7.83, 23.229], [7.939, 3.667, 17.349], [3.915, 1.434, 23.653], [0.42, -0.007, 22.123], [5.667, 3.826, 21.646], [0.42, 5.242, 22.13], [2.869, 1.078, 16.645], [5.676, 7.829, 23.233], [4.044, 5.095, 20.028], [5.257, -0.262, 17.65], [7.421, -0.008, 22.13], [2.002, 9.683, 18.459], [7.419, 1.431, 23.658], [7.077, 7.796, 19.522], [0.424, 9.125, 23.596], [2.171, 6.355, 21.841], [10.705, 7.831, 19.842], [9.168, 4.424, 19.099], [2.17, 1.106, 21.837], [7.671, 0.997, 15.984], [9.168, 2.578, 23.234], [2.12, 8.073, 19.669], [4.363, 7.825, 19.509], [9.216, 3.064, 14.634], [9.124, 2.216, 16.416], [5.8, 5.939, 17.547], [2.168, 2.578, 23.23], [7.427, 9.125, 23.606], [5.945, 5.041, 15.12], [2.347, 2.127, 19.318], [3.923, 6.686, 23.653], [9.806, 5.783, 17.701], [7.488, -0.207, 19.96], [5.703, 6.253, 19.505], [0.754, 1.109, 18.612], [4.956, 6.781, 15.596], [0.42, 1.431, 23.654], [3.921, 5.242, 22.128], [9.172, 6.356, 21.842], [3.943, 1.264, 18.32], [2.292, 4.25, 19.467], [9.17, 1.109, 21.841], [1.642, 5.732, 16.788], [0.684, 7.568, 16.384], [3.926, 9.128, 23.604], [0.425, 6.683, 23.657], [1.841, 3.855, 17.523], [8.993, 8.837, 19.557], [5.679, 9.076, 21.648], [5.671, 1.105, 21.844], [7.444, 5.119, 19.897], [9.174, 7.829, 23.231], [7.42, 5.241, 22.131], [0.42, 4.78, 20.014], [0.988, 4.674, 15.188], [3.92, -0.008, 22.127], [7.411, 3.874, 23.607], [2.177, 9.077, 21.643], [4.182, 0.126, 20.011], [5.668, 2.58, 23.232], [10.617, 0.774, 16.706], [10.378, -0.012, 19.885], [5.727, 9.399, 19.494], [9.162, 3.828, 21.649], [7.425, 6.682, 23.658], [2.168, 3.827, 21.647], [6.07, 4.024, 16.892], [0.413, 3.874, 23.604], [3.916, 3.877, 23.604], [9.871, 2.59, 18.462], [4.874, 9.832, 16.209], [4.876, 2.958, 18.06], [2.624, 8.127, 11.954], [5.69, 2.599, 15.373], [10.065, 5.108, 13.676], [3.735, 5.194, 12.509], [3.91, 8.66, 15.867], [7.01, 1.467, 13.454], [7.744, 6.616, 14.441], [5.369, 3.778, 14.232], [6.636, 7.716, 14.604], [9.05, 1.899, 12.768], [6.215, 2.314, 12.235], [1.073, 1.796, 13.94], [1.74, 9.578, 16.299], [8.977, 8.375, 17.562], [4.066, 6.838, 13.837], [3.875, 8.964, 13.425], [5.395, -0.03, 14.898], [10.274, 3.612, 11.961], [6.739, 5.21, 12.494], [6.926, 8.642, 13.376], [2.156, 6.299, 18.691], [2.339, 2.955, 15.379], [3.463, 5.658, 16.223], [7.998, 5.755, 13.169], [6.04, 3.858, 12.774]]}, "notes_on_the_results": {"known_limit": "Where our DFT code holds a lanthanide's 4f shell in the core, it uses pslibrary's PAW files with an added f projector. That projector was set by agreement with VASP, so a repeat in VASP isn't wholly independent. "}, "run_times": ["melt and quench of 2 cells with the learned potential PET-MAD, 64 runs (171 atoms): 2,297 to 5,352 s each on 4 vCPUs (AMD EPYC, Intel Xeon).", "r²SCAN relaxation in our DFT code, 128 runs (171 atoms): 134 to 730 s each on 16 vCPUs (AMD EPYC, Intel Xeon).", "HSE06 single point in our DFT code, 4 runs (171 atoms): 404 to 484 s each on 16 vCPUs (AMD EPYC)."]}